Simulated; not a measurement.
{"formula": "TiVO4", "space_group": "Cmmm", "property": "lattice thermal conductivity", "of": {"temperature_K": 300}, "method": {"name": "harmonic phonons by finite displacements in r²SCAN+U", "program": "Our DFT code for the forces and phonopy 4.13 for the interpolation, with our own scripts for the force constants and sums", "known_error": "In our tests of r²SCAN, 11 of 136 crystals with a measured structure had an imaginary mode, and in 7 crystals whose lowest mode was at 20i to 73i cm⁻¹, VASP's lay within 9 cm⁻¹ of it."}, "notes": ["The modes are counted in a larger cell than the crystal's primitive one, and each wave holds several of the crystal's own. So Γ, the zone's boundary and a wave that doubles the cell are here the larger cell's, and no frequency counts as the crystal's value at one of those.", "The remaining notes are on the crystal's structure and ground state.", "r²SCAN+U can choose the wrong magnetic order, or give one to a crystal that really has none.", "A U can give moments to a compound with one d electron that really has none, as it does the metal SrVO₃, and VO₂, whose ions really pair."], "caution": "Some of these results are doubtful; see the notes after them.", "values": {"conductivity_W_per_m_K": null}, "structure": {"cell": {"a": 6.364, "b": 6.409, "c": 2.981}, "sites": [["Ti", "2a", 0, 0, 0], ["V", "2c", 0.5, 0, 0.5], ["O", "4h", 0.2007, 0, 0.5], ["O", "4i", 0, 0.3048, 0]], "relaxed_in": "r²SCAN+U (U = 1.4 eV on Ti and 1 eV on V)", "starting_structure": "a calculated one from the Alexandria database"}, "ground_state": {"method": "r²SCAN+U", "program": "our DFT code", "energy_above_hull_meV_per_atom": 25, "magnetic_order": "antiferromagnetic"}, "notes_on_the_results": {"notes": ["No conductivity was calculated, since the Boltzmann equation needs every phonon to be real.", "There are imaginary modes at 5 of the 9 wavevectors that were calculated. The lowest calculated mode is 188i cm⁻¹ at Γ. It has 60% of its kinetic energy on O, 30% on V and 11% on Ti, and moves the atoms mostly along a. O moves furthest. So the crystal would distort at 0 K, unless zero-point motion prevents it. Heat can make such a structure stable, which harmonic phonons can't show.", "The remaining notes are on the crystal's structure and ground state.", "Another structure of this formula, one from Alexandria in space group C2/m, lies 20 meV per atom below the crystal."]}, "run_times": {"this_property": ["Our DFT code, r²SCAN+U single point, 72 runs (spin-polarised): from 24 s (24 atoms, 256 k-points) to 7.0 min (96 atoms, 64 k-points) on 16 vCPUs, summing to 3.7 h.", "Our DFT code, PBEsol+U single point, 4 runs (24 atoms, spin-polarised): from 9 s (20 k-points, light settings) to 12 s (36 k-points) on 4 vCPUs (AMD EPYC), summing to 43 s.", "Our DFT code, PBEsol+U single point, 2 runs (24 atoms, spin-polarised): 11 s (144 k-points) and 12 s (160 k-points) on 16 vCPUs (AMD EPYC).", "Our DFT code, PBEsol+U search for the lowest filling of the orbitals, 2 runs (24 atoms, 18 k-points, spin-polarised, light settings): 7 to 55 s each on 4 vCPUs (AMD EPYC).", "Our DFT code, PBEsol+U relaxation (24 atoms, 80 k-points, spin-polarised, 7 steps): 20 s on 16 vCPUs (AMD EPYC).", "Our DFT code, PBEsol+U single point with band energies, 3 runs (24 atoms, 144 k-points, spin-polarised): from 15 s (bands at 21 k-points) to 24 s (bands at 114 k-points) on 16 vCPUs (AMD EPYC), summing to 54 s.", "Our DFT code, PBEsol+U DFPT permittivity and Born charges with their ground state (24 atoms, 96 k-points, further k-points of its own for the field's response, spin-polarised): 1.9 min on 16 vCPUs (AMD EPYC).", "phonopy, phonon spectrum and thermal properties from given force constants (12 atoms): 3 s on 4 vCPUs (AMD EPYC).", "phonopy, phonon density of states from given force constants (12 atoms): 2 s on 4 vCPUs (AMD EPYC).", "Together these used 61 vCPU-hours."]}}